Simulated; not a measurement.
{"formula": "Cs2SnF4", "space_group": "Cmcm", "property": "relaxed structure and formation energy", "method": {"name": "r²SCAN", "program": "dft", "known_error": "On oxides and halides in our tests, it missed measured formation enthalpies by 0.07 eV per atom and volumes by 1% on average. Its competing phases and elements may have used any of our builds. Put on one zero, their energies agreed within 0.13 meV per atom in nine of ten, but about one magnetic run in fifty ended in another state."}, "notes": ["A learned potential took the relaxation's first steps, and DFT finished it. No distortion of lower symmetry was looked for, except any that an order of spins or orbitals brings, so the crystal may be unstable against one.", "The values with spin–orbit coupling rest on a further run, with no atom moved. All the others leave it out.", "The hull is built from a list of measured and predicted phases of these elements, in the same method. Most of those were relaxed by a learned potential and then loosely by DFT, which in a few left the potential's cell as it was.", "A label such as F1 counts that element's sites, in the structure's order.", "The formation energy is relative to bcc Cs, grey Sn and F₂ molecules.", "Our list of phases has no other structure of this formula, so none was compared.", "The gap of a halide in r²SCAN is typically 25 to 35% too narrow, by our tests."], "structure": {"cell": {"a": 9.539, "b": 12.506, "c": 6.102}, "sites": [["Cs", "8g", 0.2314, 0.1498, 0.25], ["Sn", "4c", 0, 0.4181, 0.25], ["F", "8f", 0, 0.2974, 0.0238], ["F", "8g", 0.2264, 0.3907, 0.25]], "relaxed_in": "r²SCAN", "before_relaxation": {"source": "a calculated one from the Alexandria database", "space_group": "Cmcm", "cell": {"a": 9.708, "b": 12.613, "c": 6.231}, "sites": [["Cs", "8g", 0.232, 0.1495, 0.25], ["Sn", "4c", 0, 0.4167, 0.25], ["F", "8f", 0, 0.2957, 0.0224], ["F", "8g", 0.2281, 0.3936, 0.25]]}}, "values": {"formation_energy_eV_per_atom": -2.747, "energy_above_hull_meV_per_atom": 12, "cohesive_energy_eV_per_atom": 3.91, "band_gap_eV": 2.17, "gap_is_direct": false, "least_direct_gap_eV": 2.2, "density_g_per_cm3": 4.2, "volume_Å3_per_atom": 26.0, "magnetic_order": "none", "formation_energy_with_spin_orbit_eV_per_atom": -2.743, "band_gap_with_spin_orbit_eV": 2.16, "least_direct_gap_with_spin_orbit_eV": 2.19, "dimensions_of_bonding": 3, "is_polar": false, "nearest_neighbours_Å": {"Sn–F": 2.05, "Cs–F": 3.01}, "neighbours": {"Cs": "8 F at 3.01 to 3.27 Å", "Sn": "4 F (2 at 2.05 and 2 at 2.19 Å) [SnF₄, all to one side, with angles of 83, 85 and 162°]", "F1": "1 Sn at 2.05 Å and 4 Cs (2 at 3.13 and 2 at 3.19 Å)", "F2": "1 Sn at 2.19 Å and 4 Cs (1 at 3.01, 2 at 3.12 and 1 at 3.27 Å)"}, "shortest_distances_of_other_pairs_Å": {"Sn–Sn": 3.67, "Cs–Sn": 3.87, "Cs–Cs": 3.96}, "lowest_mixture_of_other_formulas": [{"formula": "Cs3SnF5", "space_group": "P1", "share_of_atoms": 0.643, "formation_energy_eV_per_atom": -2.783, "structure_is_from": "our own calculations"}, {"formula": "Cs2SnF6", "space_group": "P-3m1", "share_of_atoms": 0.321, "formation_energy_eV_per_atom": -3.016, "structure_is_from": "the Materials Project"}, {"formula": "Sn", "share_of_atoms": 0.036}], "energy_above_that_mixture_meV_per_atom": 12}, "notes_on_the_results": {"notes": ["The relaxed crystal is itself among the listed phases, one from Alexandria.", "No moments survive from a start with parallel spins.", "The band gap is indirect, from Γ to the zone-boundary point k = (0, 1, 0). The least direct gap lies at the zone-boundary point k = (0, 1, 0). Here k is in the reciprocal axes of the conventional cell."]}, "run_times": {"relaxation_and_ground_state": ["The learned potential PET-MAD, first guess at the structure, which DFT may not use (14 atoms): 10 s on 4 vCPUs (Intel Xeon).", "r²SCAN single point, 3 runs (14 atoms): from 12 s (16 k-points) to 25 s (24 k-points, spin-polarised) on 4 vCPUs (Intel Xeon), summing to 59 s.", "r²SCAN relaxation (14 atoms, 24 k-points, 5 steps): 19 s on 4 vCPUs (Intel Xeon).", "r²SCAN single point with band energies (14 atoms, 24 k-points, bands at 55 k-points): 7 s on 16 vCPUs (AMD EPYC).", "r²SCAN single point with band energies (14 atoms, 24 k-points, bands at 8 k-points): 14 s on 4 vCPUs (Intel Xeon).", "r²SCAN+SOC single point with band energies (14 atoms, 16 k-points, bands at 9 k-points): 20 s on 16 vCPUs (Intel Xeon).", "Together these used 14 vCPU-minutes."]}}